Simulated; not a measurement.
{"step": "RuO4* → RuO3* + O*", "face": "Ru(0001)", "about": "Part of a network of reactions for the thermal atomic layer deposition of Ru on itself. The slab was cut from the crystal at rev-vdW-DF2's lattice (a = 2.711, c = 4.276 Å), and is 6.4 Å thick, with its lowest 50% of atoms held. In rev-vdW-DF2's tests of this slab with Cl, CO and an adatom, a finer k-mesh than the energies' moved an energy of adsorption by up to 0.01 eV (0.5%), a wider cell (where the site was the same) by 0.01 eV (0.6%), and more held layers by 0.07 eV (3.3%), where the percentages are of those energies' mean size.", "method": "Plane-wave PAW DFT in our DFT code. rev-vdW-DF2 made the structures and vibrations, from starts that learned potentials proposed, and r²SCAN+rVV10, optB88-vdW and RPBE are single points on those structures. optB88-vdW is close kin to rev-vdW-DF2, so their agreement shows little, and RPBE has no dispersion, so it binds large fragments too weakly. A star marks what is adsorbed. Each fragment is alone in its cell on a clean face, where a film that grows is crowded and rough. Energies are electronic, with no zero-point energy unless they say so. The slab is Ru64, with its lowest 32 atoms held, in a cell of 1.02 nm² by 22.5 Å, with a dipole correction. Its k-mesh is 2×2 shifted for structures and 3×3 shifted for energies, which are extrapolated from a Gaussian smearing of 0.2 eV. Each energy had a search for lower electronic states. rev-vdW-DF2's also tested for a magnet, and the other methods have spin only where it found one. Wavenumbers are with the slab held still, so by the reduced mass the stretch of a bond to one of its atoms is too low, by up to about half where that atom is much the lighter. Reactants and products are each at their lowest found, and apart, from runs that aren't among those timed here. For a metal complex that any cycle doses, a whole silane, H2, O2, O3 and N2O, that is only among the forms in which it lands from the gas. Free molecules and solids were relaxed in rev-vdW-DF2 too, in cells and meshes of their own, and each method has one cutoff for them and the slab. Atoms count as bonded within 1.22 times the sum of their covalent radii plus 0.1 Å, and hollows of different stacking aren't told apart.", "search": "The learned potential PET-MAD began 18 scans and 40 guesses with the bonds half made, and refined the lowest, which it also tried at 24 other places. Another learned potential climbed from 32 copies of the lowest tops. DFT tried 3 of the lowest paths, and a lower one may exist. Moves between sites and conformers are taken to be faster than the step. One calculator jumped between all these structures, which is the likely cause of any warning on its trajectory's energy.", "known_errors": ["Against 15 barriers of small molecules on Ru, Rh, Ir and NiAl, derived from measurements (three are those of functionals that match molecular beams, one of them RPBE), the mean absolute error was 0.41 eV (46% of the mean size) in rev-vdW-DF2, 0.50 (55%) in r²SCAN+rVV10, 0.35 (39%) in optB88-vdW and 0.16 (18%) in RPBE. On average rev-vdW-DF2 put the 7 from the gas 0.56 eV (77%) too low, the 5 splittings on the surface 0.29 eV (31%) too low and the 3 recombinations 0.28 eV (22%) too high. In rev-vdW-DF2, 29 differences between them of over 0.2 eV (0.87 on average) were 58% off, and 86% had the right sign. So rev-vdW-DF2 missed our pass mark (0.2 eV and 25%, with differences under 50% off and 85% right in sign). RPBE met it. Trends between faces are barely tested. No measured case had a halogen, a precursor or a large ligand, or was on Mo or a silicide.", "In all 26 whole reactions that were checked against tabulated enthalpies (of metal halides, carbonyls and RuO₄), all four methods put the way from the gaseous precursor to the film too far uphill, by a mean 1.6 to 1.9 eV a molecule (47% to 57% of the mean size). Their spread doesn't show this error, and how it's shared among the steps is unknown.", "A random 162 steps were searched again on PET-MAD alone, about three times as hard and from another seed. In rev-vdW-DF2 its top was over 0.1 eV lower (about 14% of a typical barrier) in 24, and that much higher in 11. Only 10 of the lower ones were converged saddles that lead to the products, and those were at most 0.5 eV lower.", "As a test of the program alone, VASP made r²SCAN+rVV10 single points on the same structures for 1099 steps of smaller fragments without spin. Its barriers differed from our DFT code's by a mean 0.004 eV (0.6% of their mean size), and by at most 0.03."], "outcome": "The top is a saddle that was converged on DFT's forces, with a negative curvature along its mode. DFT relaxations from its two sides gave the structures before and after it. Those could stop at 0.05 eV/Å, so either may be a shelf and no true minimum. The saddle's mode hardly changes the reacting Ru–O distance, so it's mainly another motion, such as a turn, a slide or an approach to the slab.", "top_above_the_reactants_eV": {"rev-vdW-DF2": 0.13, "r²SCAN+rVV10": 0.08, "optB88-vdW": 0.14, "RPBE": 0.22, "range": "0.14 eV, 98% of their mean size (0.06 eV without RPBE)"}, "top_above_the_free_molecule_eV": {"rev-vdW-DF2": -4.57, "r²SCAN+rVV10": -5.36, "optB88-vdW": -4.55, "RPBE": -2.63, "range": "2.73 eV, 64% of their mean size (0.81 eV without RPBE)", "signs": "agree"}, "reaction_energy_eV": {"rev-vdW-DF2": -1.22, "r²SCAN+rVV10": -1.35, "optB88-vdW": -1.2, "RPBE": -1.35, "range": "0.15 eV, 12% of their mean size (0.15 eV without RPBE)", "signs": "agree"}, "rates": {"about": "By transition-state theory, at kT/h over the highest in free energy of the top and the two sides, with no tunnelling, diffusion or count of equivalent paths. Where two fragments meet, a constant is per site, and is to be multiplied by both coverages. The adsorbate's atoms vibrate harmonically on a rigid slab, with imaginary modes and those under 50 cm⁻¹ raised to that, which understates the entropy of what is loosely bound.", "°C": [200, 300, 400], "forward": {"rev-vdW-DF2_zero_point_change_to_the_top_eV": 0.0, "rev-vdW-DF2_prefactor_over_the_top_at_300_°C_per_s": "5.1e+11", "log10_rate_constant_per_s": {"rev-vdW-DF2": [10.3, 10.6, 10.7], "r²SCAN+rVV10": [10.8, 11.0, 11.1], "optB88-vdW": [10.1, 10.4, 10.6], "RPBE": [9.3, 9.7, 10.0], "range": [1.5, 1.3, 1.1], "range_without_RPBE": [0.7, 0.6, 0.5]}}, "backward": {"rev-vdW-DF2_zero_point_change_to_the_top_eV": -0.04, "rev-vdW-DF2_prefactor_over_the_top_at_300_°C_per_s": "3.2e+12", "log10_rate_constant_per_s": {"rev-vdW-DF2": [-1.4, 1.1, 2.8], "r²SCAN+rVV10": [-2.4, 0.2, 2.1], "optB88-vdW": [-1.4, 1.1, 2.8], "RPBE": [-3.8, -0.9, 1.1], "range": [2.4, 2.0, 1.7], "range_without_RPBE": [1.0, 0.9, 0.7]}}, "from_the_gas": {"about": "Of an ideal gas that is trapped at every collision, and then either leaves or takes this step, on 15 sites a nm².", "collisions_per_site_and_s_at_10_Pa": [6300.0, 5700.0, 5300.0], "log10_chance_per_collision": {"rev-vdW-DF2": [0.0, 0.0, 0.0], "r²SCAN+rVV10": [0.0, 0.0, 0.0], "optB88-vdW": [0.0, 0.0, 0.0], "RPBE": [0.0, 0.0, 0.0], "range": [0.0, 0.0, 0.0], "range_without_RPBE": [0.0, 0.0, 0.0]}}}, "in_rev-vdW-DF2": {"apart": {"RuO4*": "Ru to 3 Ru; O to 3 Ru (×2); O to 1 Ru (×2)", "RuO3*": "Ru to 3 Ru; O to 1 Ru (×3)", "O*": "O to 3 Ru"}, "along_the_path": {"before": {"eV_against_the_top_on_the_structures_mesh": -0.07, "parting_Ru1–O3_Å": 2.06, "bonded": "Ru to 3 Ru; O to 2 Ru (×3); O to 1 Ru"}, "top": {"eV_against_the_top_on_the_structures_mesh": 0.0, "parting_Ru1–O3_Å": 2.11, "bonded": "Ru to 3 Ru; O to 2 Ru (×2); O to 1 Ru (×2)"}, "after": {"eV_against_the_top_on_the_structures_mesh": -0.98, "parting_Ru1–O3_Å": 3.24, "bonded": "Ru to 3 Ru; O to 3 Ru (×2); O to 1 Ru (×2)"}}, "at_the_top": {"bonds_to_the_slab_Å": {"Ru1–Ru(s)": [2.47, 2.5, 2.56], "O2–Ru(s)": [2.06, 2.08], "O3–Ru(s)": [2.04, 2.05], "O4–Ru(s)": [1.93], "O5–Ru(s)": [1.94]}, "own_bonds_Å": {"Ru1–O2": 2.08, "Ru1–O3": 2.11, "Ru1–O4": 1.92, "Ru1–O5": 1.95}, "bader_charge_e": -2.2, "bader_charges_e": {"Ru1": 1.13, "O2": -0.87, "O3": -0.86, "O4": -0.79, "O5": -0.81}, "work_function_eV": {"clean": 5.3, "with_it": 5.54}, "d_band_centre_of_the_bonded_atoms_when_clean_eV": -1.46, "largest_move_of_a_slab_atom_Å": 0.2, "wavenumbers_cm-1": "59i 127 155 203 232 242 273 321 362 389 427 452 478 565 598", "structure_Å": "Ru1 0.00 0.00 1.90; O2 -2.00 0.55 1.67; O3 -0.81 -1.92 1.61; O4 1.73 -0.83 1.95; O5 0.83 1.76 1.82; Ru(s) 1.49 -0.76 0.04; Ru(s) 0.01 1.79 0.07; Ru(s) -1.53 -0.73 0.10; Ru(s) -2.69 1.65 0.07; Ru(s) -0.05 -3.00 0.06"}}, "notes": ["Past the top further bonds part, to give RuO2* + 2 O*, so the path doesn't end at the equation's products, and any backward rate follows only from detailed balance."], "doubts": ["Some of these results are doubtful; see the notes after them."], "notes_on_the_results": {"doubts": ["On PET-MAD the molecule broke as it landed in 25 of 64 tries, so it probably also has a faster way to split than this one."]}, "run_times": ["a search for a fragment's poses with the learned potential PET-MAD (69 atoms): 310 s on 16 vCPUs (AMD EPYC).", "a search for a step's saddles with the learned potential PET-MAD (69 atoms): 649 s on 16 vCPUs (AMD EPYC).", "rev-vdW-DF2 search for a saddle and its ends in our DFT code, with the learned potential PET-MAD choosing the steps, 2 runs (69 atoms): 225 to 1,284 s each on 16 vCPUs (AMD EPYC).", "rev-vdW-DF2 relaxation of a slab in our DFT code (64 atoms): 29 s on 16 vCPUs (AMD EPYC).", "rev-vdW-DF2 single point on a slab in our DFT code, with a search for lower electronic states, 3 runs (64 to 69 atoms): 16 to 310 s each on 16 vCPUs (AMD EPYC).", "r²SCAN+rVV10 single point on a slab in our DFT code, with a search for lower electronic states, 2 runs (64 to 69 atoms): 99 to 130 s each on 16 vCPUs (AMD EPYC).", "optB88-vdW single point on a slab in our DFT code, with a search for lower electronic states, 2 runs (64 to 69 atoms): 32 to 51 s each on 16 vCPUs (AMD EPYC).", "RPBE single point on a slab in our DFT code, with a search for lower electronic states, 2 runs (64 to 69 atoms): 24 to 58 s each on 16 vCPUs (AMD EPYC).", "searches for saddles and their ends with a learned potential, and not DFT (69 atoms): 22 s on one shared H100.", "rev-vdW-DF2 force constants of an adsorbate by finite differences in our DFT code (69 atoms): 290 s on 16 vCPUs (AMD EPYC)."]}